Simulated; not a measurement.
{"formula": "NaLiIrCl6", "space_group": "P-31c", "property": "Bader charges", "method": {"name": "r²SCAN, with Bader's analysis of the density", "program": "our DFT code", "known_error": "In our tests on over 100 crystals, our DFT code's and VASP's mean charges of an element differed by 0.01 e in the median, and by about 0.3 e at most, in perchlorates, where our DFT code's match a calculation with all the electrons."}, "notes": ["A Bader charge is not an oxidation state: in a salt it's usually smaller, and in an alloy it also counts how the atoms share the space.", "Our own script averages the atoms' charges, and gives any maximum of the density on a bond between two like atoms of a non-metal or metalloid to those atoms.", "Electrons between the atoms, as in an electride, count as an atom's unless the density has a maximum there.", "The values leave out spin–orbit coupling.", "The remaining notes are on the crystal's structure and ground state.", "The ground state's two gaps alone don't show whether spin–orbit coupling has inverted the bands.", "Without a U, r²SCAN can turn an insulating oxide or halide with moments into a metal.", "The magnetic orders were compared without spin–orbit coupling, which is strong on Ir, and can change which is lowest.", "r²SCAN can give a metal moments that are too large, or that the real one lacks, and can choose the wrong order."], "caution": "The crystal's structure or ground state is in some doubt; see the notes after the results.", "values": {"mean_charges_e": {"Na": 0.89, "Li": 0.91, "Ir": 1.27, "Cl": -0.51}, "mean_basin_volumes_Å3": {"Na": 9.4, "Li": 3.6, "Ir": 14.1, "Cl": 29.6}}, "structure": {"cell": {"a": 6.333, "c": 11.803}, "sites": [["Na", "2b", 0, 0, 0], ["Li", "2c", "1/3", "2/3", 0.25], ["Ir", "2d", "2/3", "1/3", 0.25], ["Cl", "12i", 0.0249, 0.3719, 0.637]], "relaxed_in": "r²SCAN", "starting_structure": "a calculated one from the Alexandria database"}, "ground_state": {"method": "r²SCAN", "program": "our DFT code", "energy_above_hull_meV_per_atom": 15, "magnetic_order": "ferromagnetic", "kind_of_order_is_decided_in_this_method": false}, "notes_on_the_results": {"notes": ["The remaining notes are on the crystal's structure and ground state.", "The magnetic order is undecided, since the lowest states are too close to rank with confidence.", "The Ir ions lie on a symmetry axis and, by a rough count from the net moment, may have their d level partly filled. Uniform strains that split it led to no clearly lower state, but no run started from a Jahn–Teller distortion that alternates from ion to ion. So r²SCAN could have missed a gap that needs such a distortion, or an order of the orbitals or charges.", "Spin–orbit coupling takes the ground state's largest spin moment from 0.51 to 0.30 μB."]}, "run_times": {"this_property": ["Our DFT code, r²SCAN single point with Bader charges (18 atoms, 384 k-points, spin-polarised): 92 s on 16 vCPUs (Intel Xeon)."]}}